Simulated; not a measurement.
{"formula": "BaBr2", "space_group": "P-62m", "property": "effective masses", "method": {"name": "r²SCAN+rVV10 without spin–orbit coupling or phonons, as the bare bands' conductivity masses, averaged over each edge's carriers at 300 K", "program": "The DFT code and BoltzTraP2 26.3.1", "known_error": "In our tests against HSE06 with spin–orbit coupling, r²SCAN's mean masses were 8% off for the electrons of 12 semiconductors and 13% off for the holes of nine, which were mostly too light."}, "notes": ["A carrier's mass is the harmonic mean over directions.", "The distance to the next band is the least at one k-point, among the states within 0.1 eV of the edge.", "Spin–orbit coupling splits a degenerate valence top, and can make the holes' density-of-states mass lighter.", "The remaining notes are on the crystal's structure and ground state.", "The gap of a halide in r²SCAN+rVV10 is typically 25 to 35% too narrow, by our tests."], "values": {"electron_mass_mₑ": 0.57, "electron_masses_by_direction_mₑ": {"in the ab plane": 0.61, "along c": 0.5}, "electron_density_of_states_mass_mₑ": 0.57, "effective_density_of_conduction_states_at_300_K_per_cm3": 1.1e+19, "conduction_bottom_at": "Γ", "distance_to_the_next_conduction_band_eV": 0.91, "hole_mass_mₑ": 2.2, "hole_masses_by_direction_mₑ": {"in the ab plane": 2.7, "along c": 1.6}, "hole_density_of_states_mass_mₑ": 9.2, "effective_density_of_valence_states_at_300_K_per_cm3": 7e+20, "valence_top_at": "Γ", "distance_to_the_next_valence_band_eV": 0.0}, "structure": {"cell": {"a": 8.482, "c": 4.826}, "sites": [["Ba", "1a", 0, 0, 0], ["Ba", "2d", "1/3", "2/3", 0.5], ["Br", "3f", 0.4093, 0, 0], ["Br", "3g", 0.7435, 0, 0.5]], "relaxed_in": "r²SCAN+rVV10", "starting_structure": "a calculated one from the Materials Cloud three-dimensional crystals database, as copied in the data set Massive Atomic Diversity"}, "ground_state": {"method": "r²SCAN+rVV10", "program": "dft", "energy_above_hull_meV_per_atom": 0, "magnetic_order": "none"}, "notes_on_the_results": {"notes": ["Two bands meet at the valence top."]}, "run_times": {"this_property": ["r²SCAN+rVV10 single point with band energies (9 atoms, 45 k-points, bands at 25 k-points): 12 s on 4 vCPUs (AMD EPYC).", "r²SCAN+rVV10 single point with band energies, 5 runs (9 atoms, 45 k-points): from 12 s to 20 s (both of those: bands at 320 k-points) on 16 vCPUs (AMD EPYC), summing to 76 s.", "BoltzTraP2, band interpolation and Boltzmann transport (9 atoms, 7 bands, 492 irreducible k-points): 20 s on 4 vCPUs (AMD EPYC).", "Together these used 22 vCPU-minutes."]}}